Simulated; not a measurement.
{"formula": "K3(AsF6)Cl2", "space_group": "C2/m", "property": "electric field gradients and quadrupole couplings", "method": {"name": "r²SCAN", "program": "dft", "known_error": "In our tests on 74 crystals, 83 quadrupole couplings of various elements lay typically 10% from the measured ones, and within 25% four times in five, though small ones can be far off."}, "notes": ["The gradients are for atoms at rest. Vzz is the tensor's principal value of largest size. A coupling is the size of eQVzz/h, for the isotope's tabulated quadrupole moment Q (Stone, IAEA, INDC(NDS)-0833, 2021). A site's number counts its element's sites in the structure's order.", "The remaining notes are on the crystal's structure and ground state.", "The gap of a halide in r²SCAN is typically 25 to 35% too narrow, by our tests."], "caution": "Some of these results are doubtful; see the notes after them.", "structure": {"cell": {"a": 14.949, "b": 7.419, "c": 4.664, "beta": 89.73}, "sites": [["K", "2a", 0, 0, 0], ["K", "4f", 0.25, 0.25, 0.5], ["As", "2d", 0, 0.5, 0.5], ["Cl", "4i", 0.1968, 0, 0.9919], ["F", "4i", 0.3978, 0, 0.3222], ["F", "8j", 0.0412, 0.332, 0.2737]], "relaxed_in": "r²SCAN", "starting_structure": "a calculated one from the Alexandria database"}, "values": {"sites": {"K1": {"Vzz_1e21_V_per_m2": -3.85, "asymmetry": 0.99, "isotope": "39K", "quadrupole_coupling_size_MHz": 5.61, "highest_NQR_line_MHz": 3.23}, "K2": {"Vzz_1e21_V_per_m2": -2.67, "asymmetry": 0.8, "isotope": "39K", "quadrupole_coupling_size_MHz": 3.9, "highest_NQR_line_MHz": 2.15}, "As": {"Vzz_1e21_V_per_m2": 1.07, "asymmetry": 0.22, "isotope": "75As", "quadrupole_coupling_size_MHz": 8.07, "highest_NQR_line_MHz": 4.07}, "Cl": {"Vzz_1e21_V_per_m2": 2.38, "asymmetry": 0.19, "Vzz_axis": "along c", "isotope": "35Cl", "quadrupole_coupling_size_MHz": 4.71, "highest_NQR_line_MHz": 2.37}, "F1": {"Vzz_1e21_V_per_m2": 19.4, "asymmetry": 0.02}, "F2": {"Vzz_1e21_V_per_m2": 19.6, "asymmetry": 0.03}}}, "ground_state": {"method": "r²SCAN", "program": "dft", "energy_above_hull_meV_per_atom": 59, "magnetic_order": "none"}, "notes_on_the_results": {"notes": ["By Löwdin's projections, Cl's p orbital along the axis of Vzz holds 1.93 electrons, and the two across it 1.95 each on average. These counts move charge from anions to cations, so they compare only between sites with like neighbours, and to about 0.03 electron. In our tests an imbalance of under 0.2 electron followed the gradient poorly.", "Where the asymmetry is near 1, Vzz's sign and axis say little."]}, "run_times": {"this_property": ["r²SCAN single point with electric field gradients (12 atoms, 150 k-points): 21 s on 4 vCPUs (Intel Xeon).", "r²SCAN single point (12 atoms, 150 k-points): 32 s on 4 vCPUs (Intel Xeon).", "Together these used 3.5 vCPU-minutes."]}}